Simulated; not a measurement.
{"material": "amorphous B₅₈Si₂₃N₁₉ at 2.611 g/cm³", "nominal_atomic_percent": {"B": 58.0, "N": 19.0, "Si": 23.0}, "how_its_cells_were_made": "Learned potentials (NEPs) cooled 6 melts of about 100 atoms (starting temperature 3000 to 3800 K) at 6.5 to 27 K/ps, at the stated density. Of several coolings of each, the amorphous one of lowest energy was annealed by the learned potential PET-MAD. The amorphous ones were 6 from NEP89. VASP, in r²SCAN+rVV10 without spin, then relaxed each glass's atoms at 0 K. Springs hindered gas molecules from forming while it was hot. The density is an input. So fast a quench leaves far more dangling bonds than a real film has, and the composition may really crystallise or unmix.", "cell": "Number 3 of 6. One cell's values scatter about the glass's.", "atoms_in_the_cell": {"B": 57, "N": 19, "Si": 23}, "structure": {"method": "A learned potential's quench, last relaxed in r²SCAN+rVV10 by our DFT code.", "cubic_cell_side_angstrom": 9.906, "positions_angstrom": {"B": [[0.8, 1.69, 9.46], [5.14, 3.67, 2.3], [7.1, 6.3, 3.18], [9.82, 2.91, 3.64], [1.83, 8.69, 3.08], [5.05, 8.78, 7.52], [1.31, 9.69, 7.17], [3.2, 3.24, 4.55], [5.83, 1.31, 5.68], [2.43, 1.82, 3.82], [7.45, 1.07, 6.09], [1.93, 7.96, 1.49], [2.57, 4.93, 4.23], [1.67, 8.29, 6.16], [0.85, 1.58, 4.41], [1.21, 8.99, 0.38], [6.06, 7.57, 6.27], [1.79, 4.88, 2.78], [7.89, 9.69, 7.3], [6.18, 0.46, 7.47], [2.42, 5.03, 6.84], [2.34, 0.72, 0.09], [6.69, 8.46, 7.81], [2.18, 5.57, 8.46], [2.9, 4.28, 9.54], [2.06, 2.31, 5.44], [4.54, 8.58, 5.85], [8.32, 9.45, 5.63], [1.02, 3.53, 2.27], [6.79, 0.08, 4.48], [4.95, 0.03, 4.85], [0.53, 8.91, 1.98], [7.91, 1.63, 2.69], [3.38, 8.63, 2.17], [3.28, 6.56, 4.23], [1.91, 4.02, 5.6], [1.03, 1.94, 2.77], [2.69, 3.24, 2.8], [2.97, 9.0, 0.52], [8.5, 5.36, 0.49], [5.41, 6.07, 1.15], [1.87, 0.89, 8.41], [7.44, 8.24, 4.76], [5.77, 8.41, 4.64], [3.65, 4.65, 8.1], [7.89, 2.8, 0.32], [3.4, 5.91, 5.74], [3.89, 4.04, 0.86], [0.58, 7.1, 5.57], [1.7, 7.86, 4.52], [0.68, 4.52, 4.24], [3.15, 7.7, 5.58], [4.62, 0.26, 6.52], [2.3, 6.77, 6.86], [0.45, 3.05, 5.29], [7.36, 3.76, 3.46], [7.86, 8.09, 6.59]], "N": [[7.71, 5.12, 3.6], [7.52, 8.48, 0.94], [7.17, 0.5, 3.08], [7.34, 5.82, 9.69], [5.06, 4.79, 7.86], [2.46, 7.05, 8.37], [5.95, 3.36, 3.37], [8.11, 7.36, 3.67], [5.52, 0.74, 0.65], [8.16, 1.5, 1.16], [5.1, 4.66, 1.23], [3.86, 2.94, 1.87], [8.36, 2.77, 3.41], [5.09, 7.01, 0.05], [9.36, 6.29, 1.23], [8.8, 3.92, 0.41], [6.75, 2.98, 9.37], [1.47, 4.96, 9.66], [5.97, 6.62, 2.37]], "Si": [[3.33, 2.28, 8.87], [6.74, 7.49, 9.59], [8.12, 4.83, 6.78], [9.57, 0.88, 7.93], [9.29, 6.82, 7.16], [3.94, 0.99, 1.38], [6.64, 4.58, 8.6], [1.24, 6.08, 1.29], [0.57, 3.51, 0.34], [3.94, 7.98, 9.07], [3.55, 0.27, 3.49], [9.06, 5.8, 4.59], [5.2, 3.19, 4.98], [0.92, 8.14, 8.52], [5.39, 5.44, 6.19], [6.95, 0.13, 1.38], [2.88, 1.16, 6.75], [8.81, 7.81, 1.97], [0.35, 9.78, 5.3], [8.84, 2.6, 6.51], [5.66, 1.64, 9.03], [0.25, 0.88, 1.27], [4.73, 7.52, 3.19]]}}, "density": {"method": "It's an input.", "g_per_cm3": 2.61}, "pressure": {"method": "The static pressure at that density, in r²SCAN+rVV10 by our DFT code.", "known_error": "It was within 1.5 GPa of VASP's in 19 films. It depends on the quench, and isn't a prediction of a deposited film's stress.", "gpa": 1.2}, "thermal_conductivity": {"method": "Calculated by the harmonic theory of Allen and Feldman, in r²SCAN+rVV10 without spin, by our plane-wave PAW DFT code. That relaxed the cell's atoms again at its volume, to 0.003 eV/Å, and found its force constants by perturbation theory, at 500 eV and the k-point (¼, ¼, ¼). They were interpolated to 4×4×4 wavevectors, with the long-ranged forces of the Born charges. A mode's diffusivity sums its couplings to the others by the heat flux, and we gave that sum's delta function a Gaussian's standard deviation of 1.9 meV, which is four spacings of the lower half of the modes. The modes have Bose–Einstein statistics, and the structure is frozen at every temperature. Anharmonicity, the long free paths of sound waves, any electrons' heat and a film's interfaces are left out.", "known_error": "It failed its check, and can read far too low. For 17 films of silicon nitride, silicon and carbon at room temperature, it gave a median 0.7 of the measured value, and 0.4 to 1.0 for eight in ten. It told them apart no better than one constant does. Hydrogenated silicon came out at a third of the measured value, and a bulk diamond-like carbon at under a tenth. Three carbon films read 0.8 to 1.5 at room temperature, and 0.4 to 0.9 at 100 K.", "cautions": ["Some of these results are doubtful; see the notes after them."], "at_300_k_w_per_m_k": 1.18, "along_x_y_and_z_at_300_k_w_per_m_k": [1.18, 1.23, 1.12], "by_temperature_w_per_m_k": {"100 K": 0.455, "150 K": 0.726, "200 K": 0.928, "250 K": 1.07, "300 K": 1.18, "400 K": 1.31, "500 K": 1.39, "600 K": 1.43}, "notes_on_the_results": {"cautions": ["In this cell, halving or doubling the Gaussian changes the value at 100 K by 24%."]}}, "dielectric_response": {"method": "Perturbation theory in r²SCAN+rVV10 by our DFT code, on a shifted 2×2×2 mesh, with the ions' part from the harmonic modes at Γ. One soft mode can dominate that part in a cell.", "known_error": "These weren't checked against measurements, and defect levels in a quenched cell's gap can inflate them. In 16 cells the electronic constant was a median 7% above that of a method in VASP, and the static one 11%.", "electronic_dielectric_constant": 11.7, "static_dielectric_constant": 15.9, "mean_born_charges_e": {"B": 0.06, "N": -2.78, "Si": 2.14}}, "run_times": ["r²SCAN+rVV10 relaxation, perturbation theory with a field and Allen–Feldman sums in our DFT code (99 atoms): 482 s on 16 vCPUs (AMD EPYC)."]}